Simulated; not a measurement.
{"formula": "C17H17ClN2O2", "space_group": "Pc", "property": "band gap", "method": {"name": "HSE06, without phonons or spin–orbit coupling, but for the values that name the coupling", "program": "dft", "known_error": ""}, "notes": ["Coordinates of k are in the reciprocal axes of the conventional cell."], "structure": {"cell": {"a": 17.599, "b": 6.815, "c": 6.089, "beta": 96.69}, "sites": [["C", "2a", 0, 0.1574, 0], ["C", "2a", 0.0144, 0.3175, 0.1717], ["C", "2a", 0.2355, 0.2864, 0.0492], ["C", "2a", 0.2456, 0.2169, 0.8391], ["C", "2a", 0.2988, 0.3214, 0.2017], ["C", "2a", 0.3177, 0.1836, 0.7797], ["C", "2a", 0.3725, 0.288, 0.1466], ["C", "2a", 0.3824, 0.2206, 0.9314], ["C", "2a", 0.4575, 0.2006, 0.8626], ["C", "2a", 0.5904, 0.2364, 0.9286], ["C", "2a", 0.6036, 0.317, 0.7252], ["C", "2a", 0.6527, 0.1679, 0.072], ["C", "2a", 0.6772, 0.3246, 0.6651], ["C", "2a", 0.7254, 0.1716, 1.0089], ["C", "2a", 0.7396, 0.25, 0.8041], ["C", "2a", 0.8179, 0.2531, 0.7422], ["C", "2a", 0.8355, 0.3071, 0.5161], ["H", "2a", 0.0315, 0.4543, 0.0979], ["H", "2a", 0.0507, 0.1298, 0.9171], ["H", "2a", 0.06, 0.2726, 0.299], ["H", "2a", 0.1785, 0.3139, 0.0925], ["H", "2a", 0.2918, 0.3771, 0.3647], ["H", "2a", 0.3252, 0.1315, 0.6154], ["H", "2a", 0.4613, 0.1632, 0.6894], ["H", "2a", 0.4796, 0.2913, 0.2204], ["H", "2a", 0.5563, 0.3793, 0.617], ["H", "2a", 0.6426, 0.1076, 0.2308], ["H", "2a", 0.6855, 0.3919, 0.5085], ["H", "2a", 0.773, 0.1134, 0.1177], ["H", "2a", 0.785, 0.3482, 0.4061], ["H", "2a", 0.863, 0.1825, 0.4441], ["H", "2a", 0.8762, 0.4285, 0.5258], ["H", "2a", 0.9632, 0.3455, 0.2518], ["H", "2a", 0.9821, 0.0208, 0.0724], ["O", "2a", 0.4327, 0.3209, 0.2975], ["O", "2a", 0.9429, 0.213, 0.8228], ["N", "2a", 0.5179, 0.2307, 1.0004], ["N", "2a", 0.8713, 0.205, 0.8966], ["Cl", "2a", 0.1661, 0.1795, 0.6458]], "relaxed_in": "r²SCAN+rVV10", "starting_structure": "a measured one from the Crystallography Open Database"}, "values": {"band_gap_eV": 3.05, "gap_type": "indirect", "valence_top_at": "Γ", "conduction_bottom_at": "zone-boundary point k = (0, 0.5, 0.5)", "least_direct_gap_eV": 3.08, "least_direct_gap_at": "Γ", "band_gap_with_spin_orbit_eV": 3.05}, "ground_state": {"method": "r²SCAN+rVV10", "program": "dft", "energy_above_hull_meV_per_atom": 260, "band_gap_eV": 2.27, "magnetic_order": "none"}, "notes_on_the_results": {"notes": ["Spin–orbit coupling doesn't change the gap in r²SCAN on this structure, and so is taken not to change HSE06's.", "The remaining notes are on the crystal's structure and ground state.", "Its volume ends 8% smaller than in the measured structure from which it began. The calculation leaves out thermal and zero-point expansion."]}, "run_times": {"this_property": ["HSE06 single point with band energies (78 atoms, 18 k-points, bands at 6 k-points): 74 s on 32 vCPUs (Intel Xeon).", "r²SCAN single point, 2 runs (78 atoms): 12 s (12 k-points) and 42 s (60 k-points) on 16 vCPUs (Intel Xeon).", "r²SCAN single point with band energies, 2 runs (78 atoms, 12 k-points): 27 s (bands at 16 k-points) and 61 s (bands at 57 k-points) on 16 vCPUs (Intel Xeon).", "r²SCAN+SOC single point with band energies (78 atoms, 12 k-points, with a search for the band edges over many further k-points): 5.9 min on 16 vCPUs (Intel Xeon).", "Together these used 2.9 vCPU-hours.", "Of these, the runs added for a study of the band edges with spin–orbit coupling (methods run: r²SCAN, r²SCAN+SOC) used 2.2 vCPU-hours.", "A calculation may also rest on runs that weren't added for it."]}}